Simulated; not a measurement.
{"formula": "Ca2ZrRuO6", "space_group": "P2_1/c", "property": "Bader charges", "method": {"name": "r²SCAN, with Bader's analysis of the density", "program": "our DFT code", "known_error": "In our tests on over 100 crystals, our DFT code's and VASP's mean charges of an element differed by 0.01 e in the median, and by about 0.3 e at most, in perchlorates, where our DFT code's match a calculation with all the electrons."}, "notes": ["A Bader charge is not an oxidation state: in a salt it's usually smaller, and in an alloy it also counts how the atoms share the space.", "Our own script averages the atoms' charges, and gives any maximum of the density on a bond between two like atoms of a non-metal or metalloid to those atoms.", "Electrons between the atoms, as in an electride, count as an atom's unless the density has a maximum there.", "The remaining notes are on the crystal's structure and ground state.", "Without a U, r²SCAN can turn an insulating oxide or halide with moments into a metal.", "r²SCAN can give a metal moments that are too large, or that the real one lacks, and can choose the wrong order."], "caution": "The crystal's structure or ground state is in some doubt; see the notes after the results.", "values": {"mean_charges_e": {"Ca": 1.6, "Zr": 2.6, "Ru": 1.88, "O": -1.28}, "mean_basin_volumes_Å3": {"Ca": 11.6, "Zr": 9.9, "Ru": 10.6, "O": 13.0}}, "structure": {"cell": {"a": 5.487, "b": 5.652, "c": 9.482, "beta": 124.36}, "sites": [["Ca", "4e", 0.2682, 0.0554, 0.7527], ["Zr", "2a", 0, 0, 0], ["Ru", "2d", 0.5, 0, 0.5], ["O", "4e", 0.1595, 0.029, 0.2572], ["O", "4e", 0.2564, 0.6982, 0.0492], ["O", "4e", 0.3543, 0.2066, 0.0509]], "relaxed_in": "r²SCAN", "starting_structure": "a calculated one from the Alexandria database"}, "ground_state": {"method": "r²SCAN", "program": "our DFT code", "energy_above_hull_meV_per_atom": 21, "magnetic_order": "ferromagnetic"}, "notes_on_the_results": {"notes": ["The remaining notes are on the crystal's structure and ground state.", "The ground state leaves out spin–orbit coupling, which is strong on Ru, and can change or remove the moments, and with them the order and any gap."]}, "run_times": {"this_property": ["Our DFT code, r²SCAN single point with Bader charges (20 atoms, 512 k-points, spin-polarised): 1.8 min on 16 vCPUs (AMD EPYC)."]}}